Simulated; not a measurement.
{"fragment": "CF", "formula": "CF", "face": "Rh(100)", "about": "Part of a network of reactions for the thermal atomic layer deposition of Rh on itself. The slab was cut from the crystal at rev-vdW-DF2's lattice (a = 3.811 Å), and is 7.6 Å thick, with its lowest 60% of atoms held. In rev-vdW-DF2 its surface energy is 14% above that of the lowest face that was tried, (111). In rev-vdW-DF2's tests of this slab with Cl, CO and an adatom, a finer k-mesh than the energies' moved an energy of adsorption by up to 0.01 eV (0.6%), a wider cell (where the site was the same) by 0.007 eV (0.4%), and more held layers by 0.02 eV (1.1%), where the percentages are of those energies' mean size.", "method": "Plane-wave PAW DFT. rev-vdW-DF2 made the structures and vibrations, from starts that learned potentials proposed, and r²SCAN+rVV10, optB88-vdW and RPBE are single points on those structures. optB88-vdW is close kin to rev-vdW-DF2, so their agreement shows little, and RPBE has no dispersion, so it binds large fragments too weakly. A star marks what is adsorbed. Each fragment is alone in its cell on a clean face, where a film that grows is crowded and rough. Energies are electronic, with no zero-point energy unless they say so. The slab is Rh80, with its lowest 48 atoms held, in a cell of 1.16 nm² by 22.5 Å, with a dipole correction. Its k-mesh is 2×2 shifted for structures and 3×3 for energies, which are extrapolated from a Gaussian smearing of 0.2 eV. Each energy had a search for lower electronic states. rev-vdW-DF2's also tested for a magnet, and the other methods have spin only where it found one. Free molecules and solids were relaxed in rev-vdW-DF2 too, in cells and meshes of their own, and each method has one cutoff for them and the slab. Atoms count as bonded within 1.22 times the sum of their covalent radii plus 0.1 Å, and hollows of different stacking aren't told apart. Wavenumbers are with the slab held still, so by the reduced mass the stretch of a bond to one of its atoms is too low, by up to about half where that atom is much the lighter.", "search": "The learned potential PET-MAD relaxed 40 starts, which were made by docking it at random sites. It then tried 16 changes to the lowest. Another learned potential relaxed 48 more starts. DFT relaxed 2 of the proposed structures.", "known_errors": ["Against 9 binding energies of H, O and small molecules on Ru, Rh and Ir, derived from measurements, the mean absolute error was 0.33 eV (29% of the mean size) in rev-vdW-DF2, 0.49 (43%) in r²SCAN+rVV10, 0.33 (29%) in optB88-vdW and 0.29 (25%) in RPBE. In rev-vdW-DF2, all of them were too strong. RPBE's error is mostly that of NH₃ and two alkanes, which it binds too weakly or not at all. In rev-vdW-DF2, 7 differences between them of over 0.2 eV (0.61 on average) were 25% off, and 100% had the right sign. So rev-vdW-DF2 missed our pass mark (0.2 eV and 25%, with differences under 50% off and 85% right in sign). Trends between faces are barely tested. No measured case had a halogen, a precursor or a large ligand, or was on Mo or a compound.", "A random 75 early fragments were searched again, about three times as hard and from another seed. In rev-vdW-DF2 that found a state over 0.1 eV lower (3% of a mean formation energy) in 6 of them, by at most 0.8 eV. The larger ones among them had had about 50 to 65 starts on PET-MAD, where later ones have 112."], "formation_energy_eV": {"reaction": "CH4(g) + HF(g) → CF* + 2.5 H2(g)", "rev-vdW-DF2": 0.91, "r²SCAN+rVV10": 0.92, "optB88-vdW": 0.96, "RPBE": 1.47, "range": "0.56 eV, 53% of their mean size (0.05 eV without RPBE)", "signs": "agree"}, "in_rev-vdW-DF2": {"bonded": "C to 4 Rh", "bonds_to_the_slab_Å": {"C1–Rh(s)": [2.11, 2.11, 2.11, 2.11]}, "own_bonds_Å": {"C1–F2": 1.36}, "bader_charge_e": -0.43, "bader_charges_e": {"C1": 0.18, "F2": -0.62}, "work_function_eV": {"clean": 5.37, "with_it": 5.51}, "d_band_centre_of_the_bonded_atoms_when_clean_eV": -1.69, "largest_move_of_a_slab_atom_Å": 0.06, "wavenumbers_cm-1": "157 158 302 419 419 977", "structure_Å": "C1 0.00 0.00 1.00; F2 0.00 0.00 2.36; Rh(s) 1.33 -1.33 0.06; Rh(s) 1.33 1.33 0.06; Rh(s) -1.33 -1.33 0.06; Rh(s) -1.33 1.33 0.06"}, "run_times": ["a search for a fragment's poses with the learned potential PET-MAD (82 atoms): 230 s on 16 vCPUs (Intel Xeon).", "relaxations with a learned potential, and not DFT (82 atoms): 2 s on one shared H100.", "rev-vdW-DF2 relaxation of a slab, 3 runs (80 to 82 atoms): 63 to 130 s each on 16 vCPUs (AMD EPYC, Intel Xeon).", "rev-vdW-DF2 single point on a slab, with a search for lower electronic states, 3 runs (80 to 82 atoms): 26 to 702 s each on 16 vCPUs (AMD EPYC, Intel Xeon).", "r²SCAN+rVV10 single point on a slab, with a search for lower electronic states, 2 runs (80 to 82 atoms): 229 to 309 s each on 16 vCPUs (Intel Xeon).", "optB88-vdW single point on a slab, with a search for lower electronic states, 2 runs (80 to 82 atoms): 98 to 125 s each on 16 vCPUs (Intel Xeon).", "RPBE single point on a slab, with a search for lower electronic states, 2 runs (80 to 82 atoms): 41 to 52 s each on 16 vCPUs (AMD EPYC, Intel Xeon).", "rev-vdW-DF2 force constants of an adsorbate by finite differences in the DFT code (82 atoms): 779 s on 16 vCPUs (Intel Xeon)."]}